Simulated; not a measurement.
{"formula": "LiAgUTe3", "space_group": "Cmcm", "property": "Bader charges", "method": {"name": "r²SCAN+rVV10, with Bader's analysis of the density", "program": "our DFT code", "known_error": "In our tests on over 100 crystals, our DFT code's and VASP's mean charges of an element differed by 0.01 e in the median, and by about 0.3 e at most, in perchlorates, where our DFT code's match a calculation with all the electrons."}, "notes": ["Sites are numbered by element in the order of the structure's list, and are given only where an element's atoms differ by 0.05 e or more.", "A Bader charge is not an oxidation state: in a salt it's usually smaller, and in an alloy it also counts how the atoms share the space.", "Our own script averages the atoms' charges, and gives any maximum of the density on a bond between two like atoms of a non-metal or metalloid to those atoms.", "The values leave out spin–orbit coupling.", "The remaining notes are on the crystal's structure and ground state.", "A partly filled 5f shell has several states in r²SCAN, and a calculation can end in one that is up to 0.1 eV per atom above the lowest, with another gap and another ranking of the magnetic orders.", "The ground state's moments on uranium are the spins alone, without the orbital moments that spin–orbit coupling brings. The real moments on uranium, and their order, may be quite different, or they may vanish.", "r²SCAN+rVV10 can choose the wrong magnetic order, or give one to a crystal that really has none."], "caution": "The crystal's structure or ground state is in some doubt; see the notes after the results.", "structure": {"cell": {"a": 4.275, "b": 14.579, "c": 11.294}, "sites": [["Li", "4c", 0, 0.187, 0.25], ["Ag", "4c", 0, 0.5251, 0.25], ["U", "4a", 0, 0, 0], ["Te", "4c", 0, 0.9054, 0.25], ["Te", "8f", 0, 0.3549, 0.5625]], "relaxed_in": "r²SCAN+rVV10", "starting_structure": "a calculated one from the Open Quantum Materials Database"}, "values": {"mean_charges_e": {"Li": 0.91, "Ag": -0.13, "U": 1.75, "Te": -0.84}, "charges_of_unlike_sites_e": {"Te1": -0.7, "Te2": -0.91}, "mean_basin_volumes_Å3": {"Li": 4.9, "Ag": 21.6, "U": 22.4, "Te": 42.4}}, "ground_state": {"method": "r²SCAN+rVV10", "program": "our DFT code", "energy_above_hull_meV_per_atom": 66, "magnetic_order": "antiferromagnetic"}, "notes_on_the_results": {"notes": ["The remaining notes are on the crystal's structure and ground state.", "The ground state's band edges weren't searched for again with spin–orbit coupling, so its gap with that may be too wide.", "In r²SCAN+rVV10, a gap as narrow as this crystal's is often half the real one, or less."]}, "run_times": {"this_property": ["Our DFT code, r²SCAN+rVV10 single point with Bader charges (24 atoms, 72 k-points, spin-polarised): 3.5 min on 16 vCPUs (Intel Xeon)."]}}